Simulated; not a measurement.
{"formula": "RaIn2O4", "space_group": "P2_1/m", "property": "relaxed structure and formation energy", "method": {"name": "r²SCAN", "program": "dft", "known_error": "On oxides and halides in our tests, it missed measured formation enthalpies by 0.07 eV per atom and volumes by 1% on average."}, "notes": ["A learned potential took the relaxation's first steps, and DFT finished it. No distortion of lower symmetry was looked for, except any that an order of spins or orbitals brings, so the crystal may be unstable against one.", "The values with spin–orbit coupling rest on a further run, with no atom moved. All the others leave it out.", "The hull is built from a list of measured and predicted phases of these elements, in the same method. Most of those were relaxed by a learned potential and then loosely by DFT, which in a few left the potential's cell as it was.", "A label such as In1 counts that element's sites, in the structure's order.", "The formation energy is relative to bcc Ra, tetragonal In and O₂ molecules.", "Nearly all the compounds of Ra from which the hull is built are copies of like elements' compounds, so a missing competing phase is likelier than usual.", "Radium has no stable isotope, so this crystal is radioactive.", "The gap of an oxide of Zn, Cd, In or tetravalent Sn in r²SCAN is often half the real one."], "structure": {"cell": {"a": 6.413, "b": 4.39, "c": 8.253, "beta": 101.1}, "sites": [["Ra", "2e", 0.2303, 0.25, 0.4245], ["In", "2e", 0.3464, 0.25, 0.8716], ["In", "2e", 0.8447, 0.25, 0.8926], ["O", "2e", 0.0412, 0.25, 0.7028], ["O", "2e", 0.1454, 0.25, 0.068], ["O", "2e", 0.5608, 0.25, 0.6979], ["O", "2e", 0.637, 0.25, 0.0683]], "relaxed_in": "r²SCAN", "before_relaxation": {"source": "a guess, made by putting other elements into another crystal's structure, with its cell estimated from like compounds, by learned potentials and a fit to DFT's volumes", "space_group": "P2_1/m", "cell": {"a": 6.418, "b": 4.428, "c": 8.146, "beta": 101.05}, "sites": [["Ra", "2e", 0.2285, 0.25, 0.4244], ["In", "2e", 0.3468, 0.25, 0.8707], ["In", "2e", 0.8429, 0.25, 0.896], ["O", "2e", 0.0395, 0.25, 0.7032], ["O", "2e", 0.1465, 0.25, 0.0687], ["O", "2e", 0.5623, 0.25, 0.6973], ["O", "2e", 0.6363, 0.25, 0.0757]]}}, "values": {"formation_energy_eV_per_atom": -2.111, "energy_above_hull_meV_per_atom": 0, "cohesive_energy_eV_per_atom": 4.63, "band_gap_eV": 2.5, "gap_is_direct": false, "least_direct_gap_eV": 2.62, "density_g_per_cm3": 7.57, "volume_Å3_per_atom": 16.28, "magnetic_order": "none", "formation_energy_with_spin_orbit_eV_per_atom": -2.11, "band_gap_with_spin_orbit_eV": 2.47, "least_direct_gap_with_spin_orbit_eV": 2.63, "dimensions_of_bonding": 3, "is_polar": false, "nearest_neighbours_Å": {"In–O": 2.15, "Ra–O": 2.78}, "neighbours": {"Ra": "7 O at 2.78 to 2.89 Å", "In1": "6 O at 2.17 to 2.26 Å [InO₆ octahedron, angles 81 to 101°]", "In2": "6 O at 2.15 to 2.22 Å [InO₆ octahedron, angles 85 to 98°]", "O1 and O3": "2 In at 2.17 to 2.19 Å (93 to 96° apart) and 3 Ra at 2.78 to 2.87 Å", "O2": "4 In (1 at 2.18, 2 at 2.22 and 1 at 2.26 Å) and 1 Ra at 2.89 Å", "O4": "4 In (1 at 2.15, 1 at 2.22 and 2 at 2.25 Å)"}, "shortest_distances_of_other_pairs_Å": {"In–In": 3.17, "Ra–In": 3.38}, "lowest_mixture_of_other_formulas": [{"formula": "Ra3In4O9", "space_group": "R-3m", "share_of_atoms": 0.762, "formation_energy_eV_per_atom": -2.178, "structure_is_by_analogy": true}, {"formula": "In2O3", "space_group": "Ia-3", "share_of_atoms": 0.238, "formation_energy_eV_per_atom": -1.851, "structure_is_from": "the Materials Project"}], "energy_above_that_mixture_meV_per_atom": -11}, "notes_on_the_results": {"notes": ["Through its 7 O, Ra shares faces with 2 In, edges with 6 Ra and 1 In, and corners with 8 In. Through its 6 O, In1 shares edges with 1 Ra and 6 In, and corners with 5 Ra and 2 In (In–O–In 155°). Through its 6 O, In2 shares faces with 2 Ra, edges with 6 In, and corners with 3 Ra and 2 In (In–O–In 163°).", "Another structure of this formula, one built by analogy with a form of BaIn₂O₄, in space group P2_1/c, lies 19 meV per atom above the crystal.", "The relaxed crystal is itself among the listed phases, one built by analogy with a form of BaIn₂O₄.", "No moments survive from a start with parallel spins.", "The band gap is indirect, from a point near k = (0, 0.48, 0) to Γ. The least direct gap lies at Γ. Here k is in the reciprocal axes of the conventional cell."]}, "run_times": {"relaxation_and_ground_state": ["The learned potential PET-MAD, first guess at the structure, which DFT may not use (14 atoms): 11 s on 4 vCPUs (AMD EPYC).", "r²SCAN single point, 3 runs (14 atoms): from 8 s (32 k-points) to 66 s (50 k-points, spin-polarised) on 4 vCPUs, summing to 98 s.", "r²SCAN relaxation (14 atoms, 50 k-points, 9 steps): 30 s on 16 vCPUs (Intel Xeon).", "r²SCAN single point with band energies (14 atoms, 48 k-points, bands at 108 k-points): 15 s on 16 vCPUs (Intel Xeon).", "r²SCAN single point with band energies, 2 runs (14 atoms, 48 k-points): 15 s (bands at 27 k-points) and 30 s (bands at 10 k-points) on 4 vCPUs.", "r²SCAN+SOC single point with band energies (14 atoms, 32 k-points, bands at 13 k-points): 76 s on 16 vCPUs (Intel Xeon).", "Together these used 43 vCPU-minutes."]}}